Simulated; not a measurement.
{"formula": "Pa2I8Cl", "space_group": "C2/m", "property": "magnetic ground state among collinear orders", "method": {"name": "r²SCAN+rVV10", "program": "dft", "known_error": "On compounds of Ce, Yb and the actinides in our tests, it told rightly whether a magnet has a net moment or is an antiferromagnet in 29 of 41, and gave moments to 30 of 43 that have no magnetic order. Its competing phases and elements may have used any of our builds. Put on one zero, their energies agreed within 0.13 meV per atom in nine of ten, but about one magnetic run in fifty ended in another state."}, "notes": ["The moments are spins alone, and a site's is that within a sphere whose radius is about 0.4 of its atom's shortest bond.", "The values with spin–orbit coupling rest on a further run, with no atom moved and the spins started along c. All the others leave it out.", "Few compounds of Pa have been made, so a missing competing phase is likelier than usual.", "A partly filled 5f shell has several states in r²SCAN, and a calculation can end in one that is up to 0.1 eV per atom above the lowest, with another gap and another ranking of the magnetic orders.", "The moments on protactinium are the spins alone, without the orbital moment, which opposes the spin and is usually as large or larger. The real moments on protactinium, and their order, may be quite different, or they may vanish.", "r²SCAN puts the filled 5f levels of protactinium too high and the empty ones too low, so the real gap may be much wider than r²SCAN's, as it was by 1.5 to 2 eV in our tests of three dioxides."], "caution": "Some of these results are doubtful; see the notes after them.", "structure": {"cell": {"a": 9.587, "b": 13.037, "c": 8.725, "beta": 93.4}, "sites": [["Pa", "4i", 0.1154, 0, 0.2887], ["I", "4i", 0.196, 0, 0.63], ["I", "4i", 0.401, 0, 0.2021], ["I", "8j", 0.1028, 0.2224, 0.2815], ["Cl", "2a", 0, 0, 0]], "relaxed_in": "r²SCAN+rVV10", "starting_structure": "a calculated one from the Open Quantum Materials Database"}, "values": {"magnetic_order": "ferromagnetic", "kind_of_order_is_decided_in_this_method": false, "net_moment_μB_per_formula_unit": 1.0, "magnetisation_T": 0.021, "site_moments_μB": {"Pa": 0.49}, "with_spin_orbit": {"sizes_of_spin_moments_μB": {"Pa": 0.38}, "net_spin_moment_μB_per_formula_unit": 0.82}, "without_it_on_the_same_k_points": {"sizes_of_spin_moments_μB": {"Pa": 0.49}, "net_spin_moment_μB_per_formula_unit": 1.0}, "list_of_orders": [{"order": "spins opposed in none of the Pa–Pa pairs at 4.41 Å, none at 5.38 Å and all at 7.85 Å", "energy_meV_per_magnetic_atom": -0.1}, {"order": "spins opposed in none of the Pa–Pa pairs at 4.41 Å, none at 5.38 Å and half at 7.85 Å", "energy_meV_per_magnetic_atom": 0.0}, {"order": "parallel spins", "energy_meV_per_magnetic_atom": 0}, {"order": "spins opposed in none of the Pa–Pa pairs at 4.41 Å, all at 5.38 Å and all at 7.85 Å", "energy_meV_per_magnetic_atom": 0.4}]}, "ground_state": {"method": "r²SCAN+rVV10", "program": "dft", "energy_above_hull_meV_per_atom": 72}, "notes_on_the_results": {"notes": ["By their coarse meshes of k-points, the list's energies can be several meV off.", "The lowest orders that were compared lie within 1 meV per magnetic atom of each other, so in this method the crystal would order only below about 10 K, if at all, unless other pairs of spins couple more strongly.", "The magnetic order is undecided, since the lowest states are too close to rank with confidence. One of them has opposed spins and no net moment, and the values are for another. The pairs that Cl bridges at over 140° are Pa–Cl–Pa at 5.38 Å (180°).", "No state is clearly lower than this one, of those found from 19 collinear starts. The list's distances and energies, per Pa, are from rougher runs with fewer k-points, on the structure relaxed from parallel spins. With the full k-points, and relaxed only where that promised a gain, the best other state lies 0.1 meV per Pa lower. That is so slight that parallel spins are shown by convention. In the rougher runs, an opposed order at +0.4 meV per Pa has a gap in r²SCAN+rVV10 that is 0.15 eV wider than parallel spins'. The list leaves out further states, from +0.5 up."]}}